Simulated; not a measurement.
{"step": "CHCCHC* → CCHCC* + H*", "face": "IrAl(110)", "about": "Part of a network of reactions for the thermal atomic layer deposition of IrAl on itself. The slab was cut from the crystal at rev-vdW-DF2's lattice (a = 3.006 Å), and is 6.5 Å thick, with its lowest 50% of atoms held and Al and Ir outermost. In rev-vdW-DF2 it had the lowest surface energy, by only 1 to 3%, of 8 endings of 5 low-index faces that aren't polar, each in its smallest cell, at chemical potentials midway between those of the film's equilibria with its two neighbouring solids. In rev-vdW-DF2's tests of this slab with Cl, CO and an adatom, a finer k-mesh than the energies' moved an energy of adsorption by up to 0.04 eV (2.2%), a wider cell (where the site was the same) by 0.02 eV (1.0%), and more held layers by 0.08 eV (4.1%), where the percentages are of those energies' mean size.", "method": "Plane-wave PAW DFT in our DFT code. rev-vdW-DF2 made the structures and vibrations, from starts that learned potentials proposed, and r²SCAN+rVV10, optB88-vdW and RPBE are single points on those structures. optB88-vdW is close kin to rev-vdW-DF2, so their agreement shows little, and RPBE has no dispersion, so it binds large fragments too weakly. A star marks what is adsorbed. Each fragment is alone in its cell on a clean face, where a film that grows is crowded and rough. Energies are electronic, with no zero-point energy unless they say so. The slab is Al32Ir32, with its lowest 32 atoms held, in a cell of 1.02 nm² by 22.5 Å, with a dipole correction. Its k-mesh is 2×2 shifted for structures and 3×3 for energies, which are extrapolated from a Gaussian smearing of 0.2 eV. Each energy had a search for lower electronic states. rev-vdW-DF2's also tested for a magnet, and the other methods have spin only where it found one. Wavenumbers are with the slab held still, so by the reduced mass the stretch of a bond to one of its atoms is too low, by up to about half where that atom is much the lighter. Reactants and products are each at their lowest found, and apart, from runs that aren't among those timed here. Atoms count as bonded within 1.22 times the sum of their covalent radii plus 0.1 Å, and hollows of different stacking aren't told apart.", "search": "The learned potential PET-MAD began 18 scans and 40 guesses with the bonds half made, and refined the lowest, which it also tried at 24 other places. Another learned potential climbed from 32 copies of the lowest tops. DFT tried 2 of the lowest paths, and a lower one may exist. Moves between sites and conformers are taken to be faster than the step. One calculator jumped between all these structures, which is the likely cause of any warning on its trajectory's energy.", "known_errors": ["Against 15 barriers of small molecules on Ru, Rh, Ir and NiAl, derived from measurements (three are those of functionals that match molecular beams, one of them RPBE), the mean absolute error was 0.41 eV (46% of the mean size) in rev-vdW-DF2, 0.50 (55%) in r²SCAN+rVV10, 0.35 (39%) in optB88-vdW and 0.16 (18%) in RPBE. On average rev-vdW-DF2 put the 7 from the gas 0.56 eV (77%) too low, the 5 splittings on the surface 0.29 eV (31%) too low and the 3 recombinations 0.28 eV (22%) too high. In rev-vdW-DF2, 29 differences between them of over 0.2 eV (0.87 on average) were 58% off, and 86% had the right sign. So rev-vdW-DF2 missed our pass mark (0.2 eV and 25%, with differences under 50% off and 85% right in sign). RPBE met it. Trends between faces are barely tested. No measured case had a halogen, a precursor or a large ligand, or was on Mo or a silicide.", "A random 162 steps were searched again on PET-MAD alone, about three times as hard and from another seed. In rev-vdW-DF2 its top was over 0.1 eV lower (about 14% of a typical barrier) in 24, and that much higher in 11. Only 10 of the lower ones were converged saddles that lead to the products, and those were at most 0.5 eV lower.", "As a test of the program alone, VASP made r²SCAN+rVV10 single points on the same structures for 1099 steps of smaller fragments without spin. Its barriers differed from our DFT code's by a mean 0.004 eV (0.6% of their mean size), and by at most 0.03."], "outcome": "The top is a saddle that was converged on DFT's forces, with a negative curvature along its mode. DFT relaxations from its two sides gave the structures before and after it. Those could stop at 0.05 eV/Å, so either may be a shelf and no true minimum.", "top_above_the_reactants_eV": {"rev-vdW-DF2": 1.29, "r²SCAN+rVV10": 1.35, "optB88-vdW": 1.35, "RPBE": 1.17, "range": "0.18 eV, 14% of their mean size (0.06 eV without RPBE)"}, "reaction_energy_eV": {"rev-vdW-DF2": 0.43, "r²SCAN+rVV10": 0.39, "optB88-vdW": 0.46, "RPBE": 0.38, "range": "0.08 eV, 19% of their mean size (0.07 eV without RPBE)", "signs": "agree"}, "rates": {"about": "By transition-state theory, at kT/h over the highest in free energy of the top and the two sides, with no tunnelling, diffusion or count of equivalent paths. Where two fragments meet, a constant is per site, and is to be multiplied by both coverages. The adsorbate's atoms vibrate harmonically on a rigid slab, with imaginary modes and those under 50 cm⁻¹ raised to that, which understates the entropy of what is loosely bound.", "°C": [200, 300, 400], "forward": {"rev-vdW-DF2_zero_point_change_to_the_top_eV": -0.17, "rev-vdW-DF2_prefactor_over_the_top_at_300_°C_per_s": "2.6e+13", "log10_rate_constant_per_s": {"rev-vdW-DF2": [1.3, 3.5, 5.1], "r²SCAN+rVV10": [0.7, 3.0, 4.6], "optB88-vdW": [0.7, 3.0, 4.6], "RPBE": [2.6, 4.6, 6.0], "range": [1.9, 1.6, 1.4], "range_without_RPBE": [0.6, 0.5, 0.5]}}, "backward": {"rev-vdW-DF2_zero_point_change_to_the_top_eV": -0.02, "rev-vdW-DF2_prefactor_over_the_top_at_300_°C_per_s": "1.3e+12", "log10_rate_constant_per_s": {"rev-vdW-DF2": [3.1, 4.7, 5.8], "r²SCAN+rVV10": [2.1, 3.8, 5.0], "optB88-vdW": [2.8, 4.5, 5.6], "RPBE": [3.9, 5.3, 6.3], "range": [1.8, 1.5, 1.3], "range_without_RPBE": [1.0, 0.9, 0.8]}}}, "in_rev-vdW-DF2": {"apart": {"CHCCHC*": "C to 1 Al and 2 Ir; C to 1 Ir; C to 2 Al and 1 Ir (×2)", "CCHCC*": "C to 1 Al and 2 Ir (×2); C to 1 Ir", "H*": "H to 1 Ir"}, "along_the_path": {"before": {"eV_against_the_top_on_the_structures_mesh": -0.27, "parting_C5–H6_Å": 1.1, "bonded": "C to 1 Al and 2 Ir; C to 1 Al; C to 1 Al and 1 Ir"}, "top": {"eV_against_the_top_on_the_structures_mesh": 0.0, "parting_C5–H6_Å": 1.43, "bonded": "C to 1 Al and 2 Ir (×2); C to 1 Al; H to 1 Ir"}, "after": {"eV_against_the_top_on_the_structures_mesh": -0.57, "parting_C5–H6_Å": 2.55, "bonded": "C to 1 Al and 2 Ir (×2); C to 1 Al; H to 1 Ir"}}, "at_the_top": {"bonds_to_the_slab_Å": {"C1–Ir(s)": [2.01, 2.01], "C1–Al(s)": [2.31], "C4–Al(s)": [2.44], "C5–Ir(s)": [2.1, 2.25], "C5–Al(s)": [2.13], "H6–Ir(s)": [1.72]}, "own_bonds_Å": {"C1–C2": 1.46, "C2–H3": 1.09, "C2–C4": 1.34, "C4–C5": 1.32}, "bader_charge_e": -1.05, "bader_charges_e": {"C1": -0.51, "C2": 0.08, "H3": 0.09, "C4": -0.27, "C5": -0.46, "H6": 0.02}, "work_function_eV": {"clean": 5.22, "with_it": 4.67}, "d_band_centre_of_the_bonded_atoms_when_clean_eV": -1.69, "largest_move_of_a_slab_atom_Å": 0.29, "wavenumbers_cm-1": "675i 193 221 252 349 421 440 443 506 561 596 714 1072 1086 1235 1696 1759 3067", "structure_Å": "C1 0.00 0.00 1.24; C2 0.63 -0.51 2.45; H3 0.24 -0.32 3.45; C4 1.69 -1.26 2.12; C5 2.52 -1.88 1.31; H6 3.85 -1.41 1.54; Al(s) 1.42 -0.99 -0.28; Ir(s) -1.16 -0.91 -0.12; Ir(s) 0.48 1.41 -0.11; Ir(s) 4.04 -1.06 -0.13; Ir(s) 2.38 -3.40 -0.13"}}, "run_times": ["a search for a fragment's poses with the learned potential PET-MAD (70 atoms): 382 s on 16 vCPUs (Intel Xeon).", "a search for a step's saddles with the learned potential PET-MAD (70 atoms): 487 s on 16 vCPUs (AMD EPYC).", "rev-vdW-DF2 search for a saddle and its ends in our DFT code, with the learned potential PET-MAD choosing the steps (70 atoms): 342 s on 16 vCPUs (AMD EPYC).", "rev-vdW-DF2 relaxation of a slab in our DFT code (64 atoms): 18 s on 16 vCPUs (AMD EPYC).", "rev-vdW-DF2 single point on a slab in our DFT code, with a search for lower electronic states, 3 runs (64 to 70 atoms): 18 to 542 s each on 16 vCPUs (AMD EPYC, Intel Xeon).", "r²SCAN+rVV10 single point on a slab in our DFT code, with a search for lower electronic states, 2 runs (64 to 70 atoms): 67 to 82 s each on 16 vCPUs (AMD EPYC).", "optB88-vdW single point on a slab in our DFT code, with a search for lower electronic states, 2 runs (64 to 70 atoms): 24 to 110 s each on 16 vCPUs (AMD EPYC, Intel Xeon).", "RPBE single point on a slab in our DFT code, with a search for lower electronic states, 2 runs (64 to 70 atoms): 18 to 24 s each on 16 vCPUs (AMD EPYC).", "searches for saddles and their ends with a learned potential, and not DFT (70 atoms): 25 s on one shared H100.", "rev-vdW-DF2 force constants of an adsorbate by finite differences in our DFT code (70 atoms): 292 s on 16 vCPUs (AMD EPYC)."]}